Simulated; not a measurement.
{"material": "amorphous C₈₇B₁₃ at 2.632 g/cm³", "family": "covalent amorphous films", "design": {"base": "C", "second": "B", "second_percent": 13, "third": null, "third_percent": 0, "fourth": null, "fourth_percent": 0, "packing": 79}, "nominal_atomic_percent": {"B": 13.0, "C": 87.0}, "method": "Learned potentials (NEPs) cooled 6 melts of about 104 atoms (starting temperature 4400 to 5100 K) at 38 to 180 K/ps, at the design's density. Of several coolings of each, the amorphous one of lowest energy was annealed by the learned potential PET-MAD. The amorphous ones were 3 from NEP89. r²SCAN+rVV10 then relaxed each glass's atoms at 0 K. Springs hindered gas molecules from forming while it was hot, and where there is Si they also hinder any O from bonding to C or H. The density is an input. So fast a quench leaves far more dangling bonds than a real film has, and the composition may really crystallise or unmix. VASP then calculated the cells in r²SCAN+rVV10 at one k-point, without spin. A cell counts as relaxed if no force is over 0.15 eV/Å. A learned potential proposes how the ions follow a strain or a field, and directions in which it slides are pinned. That can leave one cell's modulus a fifth too high. The moduli are Voigt's averages, an upper bound. Neighbours are counted within 0.4 Å of the sum of their covalent radii but not across four-membered rings, and their means are over the atoms other than hydrogen. The mean bond length averages each kind of bond's median, and leaves out bonds to hydrogen. The formation energy is from the elements' crystals and molecules, whose runs had their own cutoff and k-meshes, with no correction. The electrons' responses are plain r²SCAN's. The spectrum is of independent electrons on a finer mesh, with the empty bands raised by HSE06's shift. The index is at 633 nm, from ε∞ in a finite field, with that spectrum's dispersion. A defect's absorption can pull a cell's index below √ε∞.", "check_against_measurements": {"summary": "Against measurements on deposited films, at their measured densities, this method's mean error, and its root-mean-square error in a change, were: Young's modulus 15% high and 31% (9 cases, and 4 with no value); index 31% high and 76% (10 cases, and 7 with no value); dielectric constant κ 4% low and 23% (13 cases, and 1 with no value). Over amorphous materials of all sorts, they were 1% high and 2% for 50 bond lengths, and 1% high and 13% for 53 coordination numbers. The index did no better than predicting no change. No formation energy or thermal conductivity was compared.", "properties": {"Young's modulus": {"bar": "missed, with an error in a change of 31%, against a bar of 22% and 143% for predicting no change", "least_change_taken_as_resolved": "37%"}, "dielectric constant κ": {"bar": "missed, with an error in a change of 23%, against a bar of 15% and 40% for predicting no change", "least_change_taken_as_resolved": "27%"}, "mean bond length": {"bar": "missed, with an error in a change of 2.7% among films, against a bar of 2% and 22% for predicting no change", "least_change_taken_as_resolved": "4%"}, "mean coordination number": {"bar": "missed, with an error in a change of 13% (15% among films), against a bar of 10% and 69% for predicting no change", "least_change_taken_as_resolved": "17%"}}, "failed": {"refractive index": "an error in a change of 76%, against a bar of 3.5% and 18% for predicting no change"}}, "density_g_per_cm3": {"mean": 2.632, "standard_error": 0.0, "cells": 3}, "youngs_modulus_gpa": {"mean": 403.653, "standard_error": 12.964, "cells": 3}, "mean_coordination": {"mean": 3.408, "standard_error": 0.044, "cells": 3}, "mean_bond_length_angstrom": {"mean": 1.513, "standard_error": 0.016, "cells": 3}, "formation_energy_ev_per_atom": {"mean": 0.549, "standard_error": 0.024, "cells": 3}, "pressure_gpa": {"mean": 4.106, "standard_error": 2.338, "cells": 3}, "reuss_lower_bound_on_youngs_modulus_gpa": 354.802, "neighbours": {"B": {"B": {"number": 0.333, "median_distance_angstrom": 2.009}, "C": {"number": 3.19, "median_distance_angstrom": 1.596}}, "C": {"B": {"number": 0.498, "median_distance_angstrom": 1.596}, "C": {"number": 2.892, "median_distance_angstrom": 1.475}}}, "notes_on_the_results": {"remarks": ["3 of the 6 melts ended with crystallites or stacked layers, and are left out.", "Cell 1 gave no response to a field. Its gap in r²SCAN is under 0.25 eV, which is too narrow for a finite field.", "Cell 3 gave no response to a field. Its ε∞ was very uneven or far too large, as a level in the gap can make it, and is left out.", "HSE06's highest filled and lowest empty levels at Γ, which may be a defect's, lie 0.54, 0.49 eV apart in the cells. It puts the six levels on each side of the gap 0.54 eV further apart, on average, than r²SCAN does."]}, "run_times": ["melt and quenches on learned NEPs in LAMMPS, and an anneal on PET-MAD-S 1.6, 6 runs (97 to 104 atoms): 5,651 to 6,337 s each on 4 vCPUs (AMD EPYC).", "r²SCAN+rVV10 relaxation in VASP, 3 runs (103 to 104 atoms): 399 to 727 s each on 16 vCPUs (AMD EPYC, Intel Xeon).", "r²SCAN response to a field in VASP, with no result: 43 s on 16 vCPUs (AMD EPYC).", "r²SCAN+rVV10 elastic constants in VASP, 3 runs (103 to 104 atoms): 629 to 906 s each on 16 vCPUs (AMD EPYC, Intel Xeon).", "HSE06 levels in VASP, 2 runs (104 atoms): 109 to 189 s each on 16 vCPUs (AMD EPYC).", "r²SCAN optical spectrum in VASP, 2 runs (104 atoms): 221 to 281 s each on 16 vCPUs (AMD EPYC).", "r²SCAN response to a field in VASP (104 atoms): 1,286 s on 16 vCPUs (AMD EPYC).", "r²SCAN+rVV10 force constants in VASP (104 atoms): 713 s on 16 vCPUs (AMD EPYC)."]}